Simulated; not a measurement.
{"formula": "NaUBrCl4", "space_group": "C2/m", "property": "orbital make-up of the electronic states", "method": {"name": "r²SCAN+U (U = 1 eV on uranium), with Löwdin's projections of the states", "program": "dft", "known_error": "We haven't tested it with a U on an f shell, and without a U another choice of orbitals often changes a share by 10 to 60% of itself, and typically moves a centre by 0.1 eV, or by 0.3 for an early metal's d and 0.7 for a metal's p."}, "notes": ["The DFT code projects the states on free atoms' orbitals, made orthogonal by Löwdin's method, and our own script averages over energy, so counts and shares are approximate.", "A shell's centre is the mean energy of the middle 80% of its filled states, over all its element's atoms, and its marks are the means around their 10% and 90% points. Its count includes its share of the bonds, so a formally empty shell has one too.", "Energies are from the valence-band top, and states are counted down to −12 eV, or −17 for U 6d, Br 4p and Cl 3p. A shell may have gaps between its marks, so its centre is a mean and needn't be a level. Weight in a distant band can pull a mark far out, and the centre too.", "The U lowers the filled states of the shell that it acts on and raises the empty ones, so these figures depend on its size.", "In reality the 5f states of U are much changed by spin–orbit coupling and by correlation, which are left out, so their figures are only a rough guide.", "The shares of the highest filled and the lowest empty state are means over any states that are degenerate with them. Those within 0.3 eV can differ, since a flatter band nearby can outweigh that state.", "The rest of the states lies in shells that aren't named, such as most elements' outer s, or in no orbital, as between the atoms. Most metals' empty p shells aren't projected on, so their neighbours' counts and shares take in part of that weight.", "The d shell of U is wide enough to take in part of the neighbours' states, so its weight in the filled states can be too high.", "These states are calculated without spin–orbit coupling, which would split Br 4p.", "The remaining notes are on the crystal's structure and ground state.", "The ground state's moments on uranium are the spins alone, without the orbital moments that spin–orbit coupling brings. The real moments on uranium, and their order, may be quite different, or they may vanish.", "In our tests on UO₂, CeO₂ and CeF₃, the gap in r²SCAN+U was about 1 to 3 eV too narrow (against the measured gaps in Chen and Kaltsoyannis, J. Phys. Chem. C 126, 11426, 2022; Lukens et al., Chemical Science, 2023; and Itoh et al., Journal of Luminescence, 2009).", "With spin–orbit coupling a gap in r²SCAN+U is usually too narrow, so it needn't be nearer the real one than the gap without.", "r²SCAN+U can choose the wrong magnetic order, or give one to a crystal that really has none."], "caution": "The crystal's structure or ground state is in some doubt; see the notes after the results.", "values": {"filled_shells": {"U 6d": {"electrons_per_atom": 2.1, "centre_eV": null, "lower_mark_eV": null, "upper_mark_eV": -2.4}, "U 5f": {"electrons_per_atom": 2.7, "centre_eV": -0.78, "lower_mark_eV": -2.2, "upper_mark_eV": 0.0}, "Br 4p": {"electrons_per_atom": 5.2, "centre_eV": -2.05, "lower_mark_eV": -3.3, "upper_mark_eV": -1.2}, "Cl 3p": {"electrons_per_atom": 5.4, "centre_eV": -2.27, "lower_mark_eV": -3.3, "upper_mark_eV": -1.5}}, "shares_within_0.3_eV_of_the_valence_band_top_percent": {"U 5f": 83, "Cl 3p": 11, "Br 4p": 4, "the rest": 1}, "shares_within_0.3_eV_of_the_conduction_band_bottom_percent": {"U 5f": 91, "Cl 3p": 6, "Br 4p": 1, "the rest": 1}, "shares_of_the_highest_filled_state_percent": {"U 5f": 81, "Cl 3p": 14, "Br 4p": 4, "the rest": 1}, "shares_of_the_lowest_empty_state_percent": {"U 5f": 92, "Cl 3p": 5, "Br 4p": 1, "the rest": 1}, "other_spins_edge_below_the_valence_band_top_eV": 1.08, "other_spins_edge_above_the_conduction_band_bottom_eV": 0.97, "top_and_bottom_have_opposite_spins": false}, "structure": {"cell": {"a": 12.186, "b": 8.989, "c": 9.944, "beta": 111.1}, "sites": [["Na", "4i", 0.1141, 0, 0.3865], ["U", "4i", 0.3603, 0, 0.7885], ["Br", "4i", 0.3821, 0, 0.0863], ["Cl", "4i", 0.1266, 0, 0.6749], ["Cl", "4i", 0.3588, 0, 0.5292], ["Cl", "8j", 0.1321, 0.2134, 0.1996]], "relaxed_in": "r²SCAN+U (U = 1 eV on uranium)", "starting_structure": "a calculated one from the Alexandria database"}, "ground_state": {"method": "r²SCAN+U", "program": "dft", "energy_above_hull_meV_per_atom": 40, "magnetic_order": "ferromagnetic", "kind_of_order_is_decided_in_this_method": false}, "notes_on_the_results": {"notes": ["Part of U 6d lies far down, among the s bands, which pull its lower mark down to −14.5 eV, and can pull its centre too, which comes out at −4.78 eV, so neither is given as a value.", "The remaining notes are on the crystal's structure and ground state.", "The magnetic order is undecided, since the lowest states are too close to rank with confidence.", "The electrons with a U may settle in several states, and this is the lowest that a search found in this cell."]}, "run_times": {"this_property": ["r²SCAN+U single point with density of states (14 atoms, 48 k-points, 384-point k-mesh for the density of states, spin-polarised): 2.2 min on 16 vCPUs (Intel Xeon)."]}}